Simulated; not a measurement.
{"formula": "RbTl2CaCl5", "space_group": "Immm", "property": "band gap", "method": {"name": "HSE06, without phonons or spin–orbit coupling, but for the values that name the coupling", "program": "dft", "known_error": "In our tests on ten halides of Tl or Pb, HSE06 without spin–orbit coupling missed the measured gap by 0.3 eV on average, either way."}, "notes": ["The change that spin–orbit coupling makes to the gap is from HSE06 made self-consistent with it.", "In our tests on five halides of Tl or Pb, HSE06's gap with the coupling was 0.4 to 1.0 eV narrower than the measured one.", "Coordinates of k are in the reciprocal axes of the conventional cell."], "structure": {"cell": {"a": 5.167, "b": 7.39, "c": 15.28}, "sites": [["Rb", "2a", 0, 0, 0], ["Tl", "4j", 0.5, 0, 0.2906], ["Ca", "2c", 0.5, 0.5, 0], ["Cl", "2d", 0.5, 0, 0.5], ["Cl", "8l", 0, 0.2532, 0.3721]], "relaxed_in": "r²SCAN+rVV10", "starting_structure": "a calculated one from the Alexandria database"}, "values": {"band_gap_eV": 4.96, "gap_type": "direct", "valence_top_at": "zone-boundary point k = (0, 0, 1)", "conduction_bottom_at": "zone-boundary point k = (0, 0, 1)", "least_direct_gap_eV": 4.96, "band_gap_with_spin_orbit_eV": 4.65, "least_direct_gap_with_spin_orbit_eV": 4.65}, "ground_state": {"method": "r²SCAN+rVV10", "program": "dft", "energy_above_hull_meV_per_atom": 66, "band_gap_eV": 4.32, "band_gap_with_spin_orbit_eV": 4.03, "magnetic_order": "none"}, "notes_on_the_results": {"notes": ["The conduction bands are as low at a point near k = (0, 0.33, 1), to within 0.01 eV."]}, "run_times": {"this_property": ["HSE06 single point with band energies, 2 runs (9 atoms, 16 k-points): 5 s (bands at 1 k-point) and 17 s (bands at 7 k-points) on 16 vCPUs.", "HSE06+SOC single point with band energies (9 atoms, 16 k-points, bands at 1 k-point): 68 s on 16 vCPUs (Intel Xeon).", "Together these used 24 vCPU-minutes."]}}